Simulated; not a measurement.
{"formula": "La2WO6", "space_group": "Pmn2_1", "property": "point defect", "of": {"defect": "interstitial La"}, "method": {"name": "r²SCAN supercell at one k-point, searched from several starting structures in PBEsol, corrected for its size, and set against HSE06's band edges", "program": "VASP 6.6.1, with our DFT code for the band edges and the permittivity, our DFT code for the search for higher spins, and pydefect 0.10.1 for the correction", "known_error": "This sort of defect wasn't checked systematically, but donors' levels deeper than 0.1 eV were 0.4 eV from measured ones on average, and anion vacancies' 0.6 eV; formation energies were 0.5 eV off for Schottky and Frenkel pairs, nearly all in halides, and a like calculation of neutral oxygen vacancies was 0.8 eV off."}, "notes": ["Charges from +3 to +1 were calculated, in a supercell of 108 atoms whose images lie 10.5 Å apart. There, at one mean-value k-point, away from Γ, VASP relaxed eight defect structures with PBEsol, and then, with r²SCAN, the best at each charge that the defect held. A relaxation stops, often at its first step in the second functional, once it is predicted to gain under 4 meV more in the first or 8 meV in the second, and that gain is counted. One that runs out of steps may have up to 50 meV left. The size correction (after Kumagai and Oba) uses a static permittivity of 18 to 25 by axis.", "Where La has a partly filled d or f shell, its levels are less sure, since r²SCAN misplaces such a shell.", "Only its likeliest places were calculated, so a lower one may have been missed. Only the nearest neighbours are listed, so longer bonds may be left out. In such a compound of W, HSE06's gap may be too wide as well as too narrow, and the levels' depths err with it. The edges' error also passes into the formation energies of charged states, and of those with a shallow or localised carrier.", "The remaining notes are on the crystal's structure and ground state.", "A real form can lie above another if it is made at high pressure or temperature. DFT can also misrank two forms, as r²SCAN puts rutile above anatase, and hcp Co above bcc.", "In a wide-gap oxide of Ti, V, Nb, Ta, Mo or W, the gap in r²SCAN is typically 0 to 15% below the measured edge of absorption, by our tests."], "caution": "Some of these results are doubtful; see the notes after them.", "values": {"host_band_gap_eV": 4.34, "stable_charges": [3, 2, 1, 0], "further_charges_may_be_stable": true, "transition_levels": [{"charges": "+3/+2", "above_valence_band_eV": 3.25, "below_conduction_band_eV": 1.09, "kind": "electron localised at the defect"}, {"charges": "+2/+1", "above_valence_band_eV": null, "below_conduction_band_eV": null}, {"charges": "+1/0", "above_valence_band_eV": null, "below_conduction_band_eV": null}], "formation_energy_with_fermi_level_at_valence_band_top_eV": {"+3": -8.59, "+2": -5.34, "+1": -1.1, "0": null}, "formation_energy_with_fermi_level_in_mid_gap_eV": -2.08, "growth_for_these_energies": {"favours_the_defect": "most", "chemical_potentials_from_elements_at_0_K_eV": {"La": -3.88}, "in_equilibrium_with": ["elemental W", "solid La₆WO₁₂ from the Materials Project"]}, "opposite_growth": {"chemical_potentials_from_elements_at_0_K_eV": {"La": -8.02}, "in_equilibrium_with": ["O₂ gas at 1000 K and 1 bar", "solid La₂W₂O₉ (structure by analogy)"], "adds_to_formation_energy_eV": 4.13}, "unpaired_electrons": {"+3": 0, "+2": 1, "+1": null}, "capture_of_a_carrier": {"charge_before": 2, "captures": "hole", "zero_phonon_line_eV": 3.25, "relaxation_energy_eV": 0.96, "mean_phonon_energy_meV": 71, "huang_rhys_factor": 13.5, "classical_barrier_to_nonradiative_capture_eV": 1.38, "emission_peak_if_radiative_eV": 2.29, "emission_width_at_300_K_eV": 0.65}}, "structure": {"cell": {"a": 16.578, "b": 8.89, "c": 5.529}, "sites": [["La", "2a", 0, 0.0371, 0], ["La", "2a", 0, 0.7106, 0.4158], ["La", "4b", 0.1598, 0.0059, 0.5065], ["La", "4b", 0.1811, 0.3411, 0.0371], ["W", "2a", 0, 0.2492, 0.5205], ["W", "4b", 0.1682, 0.7299, 0.989], ["O", "2a", 0, 0.0077, 0.5414], ["O", "2a", 0, 0.4482, 0.5373], ["O", "4b", 0.0794, 0.2117, 0.2743], ["O", "4b", 0.0837, 0.2139, 0.7565], ["O", "4b", 0.0957, 0.874, 0.17], ["O", "4b", 0.0996, 0.7709, 0.7283], ["O", "4b", 0.1108, 0.5828, 0.1494], ["O", "4b", 0.2296, 0.572, 0.8593], ["O", "4b", 0.2416, 0.798, 0.231], ["O", "4b", 0.2449, 0.8608, 0.7701]], "relaxed_in": "r²SCAN", "starting_structure": "a measured one from the Crystallography Open Database"}, "ground_state": {"method": "r²SCAN", "program": "our DFT code", "energy_above_hull_meV_per_atom": 7, "magnetic_order": "none"}, "notes_on_the_results": {"notes": ["Aligned by the mean electrostatic potential, HSE06's valence-band top lies 0.70 eV below r²SCAN's, and its conduction-band bottom 0.43 eV above r²SCAN's, whose gap is 3.21 eV with the supercell's settings. These values leave out spin–orbit coupling, which narrows the ground state's gap by 0.04 eV. Unless it is said below, a deep level stays put while those edges move, so its depth changes by that edge's shift.", "At the level (+3/+2) the electron is localised on a single W (one with 6 O neighbours). Its energy is taken from the orbital that it fills, in the distorted cell with that orbital empty, since r²SCAN would spread it out, and moves with the conduction-band bottom from r²SCAN to HSE06. The level (+2/+1) isn't settled, since if the localised electron comes out too deep, it comes out too near the conduction band. The crossing (+3/+1) doesn't depend on that, and lies 3.75 eV above the valence-band top. The level (+1/0) isn't settled: at a charge of 0, its electron might trap itself in so polar a crystal, and no distortion that would trap it was calculated. It isn't known whether the defect can turn negative.", "At a charge of +3, it has 8 O at 2.32 to 2.77 Å. At a charge of +1, it has 7 O at 2.35 to 2.69 Å. At a charge of +2 the defect has the localised electron. 69% of its orbital is on one W, with 13% in all on two O nearby. The W's 6 bonds to O, of 1.81 to 2.02 Å, change by between −0.01 and +0.12 Å.", "From its element at 0 K, whatever else that would form, it costs 3.88 eV less.", "Where a closed shell's last filled and first empty orbitals lay close in energy and were at least partly localised, our DFT code relaxed it in r²SCAN both without spin and as a triplet. For the charge of +1, where they lay 0.20 eV apart, the triplet was then relaxed in VASP too, and there it lies 0.41 eV higher than the closed shell once the spread carriers have moved with the band edges (0.02 eV lower before). So the spin at +1 is unsure in r²SCAN. No state with opposed spins and no net moment was sought.", "At a charge of +2 the defect can capture a hole from the valence-band top, which frees 3.25 eV. The atoms then move, by 2.8 amu^½ Å in mass-weighted distance, and give 0.96 eV to phonons, so the emission peaks at 2.29 eV. Of that relaxation, 0.24 eV is the correction for the cell's size, mostly for the ions' polarisation beyond it. The motion and its forces are only those within the cell. By the forces that set off that motion, the phonons' mean energy is 71 meV, and so the Huang–Rhys factor is 14. That makes the band 0.61 eV wide at half its height in the cold, and 0.65 eV at 300 K. The two states' parabolas cross 1.4 eV up, which is the classical barrier to capture without light. Any error in HSE06's gap passes into these energies. Stiff modes rule the phonons' mean energy, so the Huang–Rhys factor is a lower bound. The hole is taken from its band's edge, though by this method it first traps itself in this crystal, by 0.93 eV, which would lower the zero-phonon line by as much. In our tests in GaN, this method's emission peaks were 0.15 to 0.9 eV too low.", "These further numbers aren't settled. With a calculated band mass of 1.5 free-electron masses, a hydrogen-like model would bind the electron at a charge of 0 by roughly 0.045 eV.", "By this method an electron also traps itself in the perfect crystal, by 0.62 eV, so no more than the rest of its depth binds it to the defect.", "These numbers aren't settled, and are only for information. With the Fermi level at the valence-band top, the formation energy came out at 3.19 eV or less at a charge of 0. A bound isn't a run's energy, but that of the next charge with a weakly bound carrier added. Counted from the valence-band top, the runs put the level (+2/+1) at 4.24 eV.", "O₂ is taken as no richer than at 1000 K and 1 bar, and all else is at 0 K. With the Fermi level less than 2.86 eV above the valence-band top its energy is below zero, so it would form until it had pushed the Fermi level back.", "The remaining notes are on the crystal's structure and ground state.", "The crystal lies 7 meV per atom above another structure of this formula, one from the Materials Project in space group P2_12_12_1."]}, "run_times": {"this_property": ["Our DFT code, r²SCAN single point (54 atoms, 12 k-points): 43 s on 4 vCPUs (AMD EPYC).", "Our DFT code, HSE06 single point with band energies (54 atoms, 8 k-points, bands at 2 k-points): 6.3 min on 32 vCPUs (AMD EPYC).", "Our DFT code, r²SCAN single point with band energies (54 atoms, 30 k-points, bands at 4 k-points): 30 s on 16 vCPUs (AMD EPYC).", "Our DFT code, r²SCAN DFPT Γ-point phonons, permittivity and Born charges with their ground state (54 atoms, 12 k-points, further k-points of its own for the field's response): 8.0 min on 16 vCPUs (AMD EPYC).", "pydefect, finite-size charge corrections, 20 runs: 2 to 5 s each on 4 vCPUs (AMD EPYC), summing to 65 s.", "Our DFT code, r²SCAN relaxation of a supercell's atoms, to compare its spins (109 atoms, 1 k-point, 3 steps): 8.7 min on 4 vCPUs (Intel Xeon).", "Our DFT code, r²SCAN relaxation of a supercell's atoms, to compare its spins (109 atoms, 1 k-point, spin-polarised, 4 steps): 4.9 min on 16 vCPUs (Intel Xeon).", "Its runs, timed or not, include those on the perfect crystal, and any on an element, but not those behind its hull of competing phases."]}}